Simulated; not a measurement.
{"formula": "K4U3TiO12", "space_group": "I4/mmm", "property": "refractive index and optical absorption", "method": {"name": "r²SCAN+U by independent particles, moved to HSE06's gap, without excitons, local fields, phonons or spin–orbit coupling", "program": "dft", "known_error": "We have no test on magnets, and in our tests on 54 other crystals with direct gaps over 1.2 eV, it missed the refractive index measured below the gap by 3% on average."}, "notes": ["Spin–orbit coupling, which is left out, splits a partly filled f shell, and may change the gap and this spectrum markedly.", "The onsets share the error of HSE06's gap. We have no test on such magnets, and in our tests on four magnetic dioxides of actinides HSE06 missed the measured gap by 0.3 eV on average.", "Coordinates of k are in the reciprocal axes of the conventional cell.", "The remaining notes are on the crystal's structure and ground state.", "The ground state's moments on uranium are the spins alone, without the orbital moments that spin–orbit coupling brings. The real moments on uranium, and their order, may be quite different, or they may vanish.", "In our tests on UO₂, CeO₂ and CeF₃, the gap in r²SCAN+U was about 1 to 3 eV too narrow (against the measured gaps in Chen and Kaltsoyannis, J. Phys. Chem. C 126, 11426, 2022; Lukens et al., Chemical Science, 2023; and Itoh et al., Journal of Luminescence, 2009).", "With spin–orbit coupling a gap in r²SCAN+U is usually too narrow, so it needn't be nearer the real one than the gap without.", "r²SCAN+U can choose the wrong magnetic order, or give one to a crystal that really has none.", "With a U, an order of the d orbitals can distort a crystal far more than it really does."], "caution": "Some of these results are doubtful; see the notes after them.", "structure": {"cell": {"a": 8.395, "c": 8.409}, "sites": [["K", "8f", 0.25, 0.25, 0.25], ["U", "2a", 0, 0, 0], ["U", "4c", 0, 0.5, 0], ["Ti", "2b", 0, 0, 0.5], ["O", "4d", 0, 0.5, 0.25], ["O", "4e", 0, 0, 0.2483], ["O", "8i", 0.2456, 0, 0], ["O", "8j", 0.2603, 0.5, 0]], "relaxed_in": "r²SCAN+U (U = 1 eV on uranium and 1.4 eV on Ti)", "starting_structure": "a calculated one from the Alexandria database"}, "values": {"refractive_index_at_long_wavelengths": 2.08, "electronic_permittivity": 4.34, "refractive_index_at_589_nm": 2.15, "refractive_index_at_589_nm_by_polarisation": {"across c": 2.16, "along c": 2.15}, "birefringence_at_long_wavelengths": 0.009, "birefringence_at_589_nm": 0.011, "abbe_number": 21, "onset_of_direct_absorption_at_1_per_μm_eV": 4.14, "onset_above_band_gap_eV": 1.36, "onset_of_direct_absorption_at_10_per_μm_eV": 4.35, "direct_absorption_at_589_nm_per_μm": 0, "efficiency_of_an_ideal_solar_cell_0.5_μm_thick_by_direct_absorption_percent": 0.2}, "ground_state": {"method": "r²SCAN+U", "program": "dft", "energy_above_hull_meV_per_atom": 52, "magnetic_order": "antiferromagnetic"}, "notes_on_the_results": {"notes": ["Every transition is moved up by 1.41 eV, which makes the least direct gap 2.82 eV, as in HSE06. The band gap in HSE06 is 2.78 eV, and without phonons nothing is absorbed between the two. The calculated cell is nearly 4 copies of a smaller one, whose bands it folds together, so the least direct gap here may be an indirect gap of that smaller cell.", "The transition across r²SCAN+U's least direct gap, at the zone-boundary point k = (0, 0, 1) in this cell's folded zone, is forbidden or nearly so: its Kane energy 2|p|²/m is under 0.01 eV. No transition at that point up to 3.0 eV higher has a mean Kane energy of 1 eV.", "Direct absorption that is under 1 per μm, but can still matter in a thick piece, begins at the least direct gap of 2.82 eV.", "Some polarisation reaches 1 per μm at 4.13 eV, and at 4.34 eV all of them do, a spread of 0.21 eV. By axis, it is first reached at 4.13 eV across c and 4.34 eV along c.", "Up to 10 eV, the mean ε₂, smoothed by 0.1 eV, has peaks of 6.5 at 5.4 eV and 5.3 at 7.6 eV.", "Sunlight (AM1.5G) offers 3.3 mA/cm² above the band gap of 2.78 eV, of which a film 500 nm thick on a mirror, with no reflection at its front, absorbs 0.1. With only the radiative loss of a perfect absorber with that gap, a film's efficiency would be 0.2%. That is as uncertain as the absorption near the edge.", "The shift exceeds the gap that it corrects, so the strength of the absorption near the edge is uncertain. Where that absorption is strong, the index is uncertain too, even at long wavelengths. In a magnet one shift for all transitions is crude, and those within an ion's own shell, which colour many such crystals, are missing. With uranium, spin–orbit coupling could lower the edge by anything from almost nothing to about 1.2 eV, and no value from this spectrum is corrected for that. If p, d or f levels of uranium form a band edge, spin–orbit coupling mixes them, which can brighten a weak or forbidden transition, though not one that parity forbids, and can shrink the spread between polarisations. r²SCAN+U misplaces the f levels of uranium, so the transitions from or to them are unreliable.", "The remaining notes are on the crystal's structure and ground state.", "The crystal's relaxation began in space group Im-3m with 20 atoms in the primitive cell, and didn't keep that symmetry."]}, "run_times": {"this_property": ["HSE06 single point with band energies, 2 runs (20 atoms, 3×3×3 k-mesh, spin-polarised): 2.8 min (bands at 5 k-points) and 3.5 min (bands at 4 k-points) on 16 vCPUs (Intel Xeon).", "PBEsol+U single point, 2 runs (20 atoms, 2×2×2 k-mesh, spin-polarised): 17 to 18 s each on 4 vCPUs (Intel Xeon).", "PBEsol+U search for the lowest filling of the orbitals (20 atoms, 2×2×2 k-mesh, spin-polarised, light settings): 72 s on 4 vCPUs (Intel Xeon).", "r²SCAN+U single point with independent-particle optics, 2 runs (20 atoms, 5×5×5 k-mesh, spin-polarised): 45 s (1 k-point for the optics, 68 empty bands) and 12 min (104 empty bands, k·p interpolation between the k-points) on 16 vCPUs (Intel Xeon).", "Together these used 5.1 vCPU-hours."]}}